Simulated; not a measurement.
{"formula": "Cu2HgSnSe3S", "space_group": "Cm", "property": "point defect", "of": {"defect": "F on Se's site", "site": ["Se", "2a", 0.611, 0, 0.1987]}, "method": {"name": "r²SCAN supercell at one k-point, searched from several starting structures in PBEsol, corrected for its size, and set against HSE06's band edges", "program": "VASP 6.6.1, with our DFT code for the band edges and the permittivity, and pydefect 0.10.1 for the correction", "known_error": "Twenty donors' levels were 0.15 eV from measured ones on average, but the seven deeper than 0.1 eV were 0.4 off and the worst 1.4; formation energies were 0.5 eV off for Schottky and Frenkel pairs, nearly all in halides, and a like calculation of neutral oxygen vacancies was 0.8 eV off; those tests had no host whose gap r²SCAN closes."}, "notes": ["Charges from +1 to −1 were calculated, in a supercell of 48 atoms whose images lie 10.8 Å apart. There, at one mean-value k-point, away from Γ, VASP relaxed 13 defect structures with PBEsol, and then, with r²SCAN, the best at each charge that the defect held. A relaxation stops, often at its first step in the second functional, once it is predicted to gain under 4 meV more in the first or 8 meV in the second, and that gain is counted. One that runs out of steps may have up to 50 meV left. The size correction (after Kumagai and Oba) uses a static permittivity of 16.1 to 18.6 by axis, from our DFT code's perturbation theory with r²SCAN. That functional gives this crystal next to no gap, so the permittivity is a rough one, from a coarse k-mesh that avoids the points of high symmetry. Of two sites it is on the one that is lowest at a charge of +1, by 0.00 eV in PBEsol. Its other charges were started only there, and on another site its levels may differ.", "F₂ is taken as no richer than at 1000 K and 1 bar, and all else is at 0 K.", "The remaining notes are on the crystal's structure and ground state.", "r²SCAN puts Cu's and Ag's filled d levels too high, so such a compound's gap is typically 0.6 to 1.1 eV too narrow, and can close."], "caution": "Some of these results are doubtful; see the notes after them.", "values": {"host_band_gap_eV": 0.41, "stable_charges": [1, 0], "further_charges_may_be_stable": true, "transition_levels": [{"charges": "+1/0", "above_valence_band_eV": null, "below_conduction_band_eV": null}], "formation_energy_with_fermi_level_at_valence_band_top_eV": {"+1": 0.69, "0": null, "-1": 2.18}, "formation_energy_with_fermi_level_in_mid_gap_eV": 0.9, "growth_for_these_energies": {"favours_the_defect": "most", "chemical_potentials_from_elements_at_0_K_eV": {"F": -3.41, "Se": -0.52}, "in_equilibrium_with": ["the phases into which the crystal would decompose, in its place", "elemental Hg", "solid HgSe from the Materials Project", "solid SnSe from the Materials Project", "solid SnF₂ from the Materials Project"]}}, "structure": {"cell": {"a": 8.185, "b": 8.199, "c": 6.979, "beta": 125.59}, "sites": [["Cu", "4b", 0, 0.2354, 0], ["Hg", "2a", 0.4898, 0, 0.4815], ["Sn", "2a", 0.9987, 0, 0.4839], ["Se", "2a", 0.611, 0, 0.1987], ["Se", "4b", 0.1371, 0.2431, 0.7715], ["S", "2a", 0.0982, 0, 0.2107]], "relaxed_in": "r²SCAN", "starting_structure": "a calculated one from the Open Quantum Materials Database"}, "ground_state": {"method": "r²SCAN", "program": "our DFT code", "energy_above_hull_meV_per_atom": 11, "magnetic_order": "none"}, "notes_on_the_results": {"notes": ["Aligned by the mean electrostatic potential, HSE06's valence-band top lies 0.53 eV below r²SCAN's, and its conduction-band bottom 0.12 eV below r²SCAN's, whose gap is 0.00 eV with the supercell's settings. Since its bands meet or nearly do, r²SCAN's edges needn't be the same states as HSE06's, so whatever rests on them is rough. Spin–orbit coupling is left out, and may narrow that gap by up to a few tenths of an eV. Unless it is said below, a deep level stays put while those edges move, so its depth changes by that edge's shift.", "The level (+1/0) isn't settled: at a charge of 0, not every starting structure settled in the search for a distortion that traps its electron. It isn't known whether the defect can turn negative.", "At a charge of +1, it has 1 Sn at 1.97 Å, where Se had 2 Cu at 2.45 Å, 1 Sn at 2.58 Å and 1 Hg at 2.68 Å (of which 2 Cu are now 3.30 to 3.52 Å away and 1 Hg is now 3.28 Å away), and lies 0.8 Å off the site.", "At a charge of −1 it or the atoms near it can rearrange, but the best such structure that was found misses being stable by 0.68 eV where it comes nearest: it has 1 Cu at 2.09 Å, 1 Sn at 2.42 Å and 1 Hg at 2.47 Å, where Se had 2 Cu at 2.45 Å, 1 Sn at 2.58 Å and 1 Hg at 2.68 Å (of which 1 Cu is now 4.08 Å away), and lies 1.2 Å off the site, and one Sn atom has moved 0.7 Å towards the defect's site.", "These energies put the crystal 11 meV per atom above its competing phases of other formulas, which is within the functional's error, so it is taken as level with them, which narrows the chemical potentials' range or fixes them.", "These further numbers aren't settled. With a calculated band mass of 0.12 free-electron masses, a hydrogen-like model would bind the electron at a charge of 0 by under 0.01 eV.", "These numbers aren't settled, and are only for information. With the Fermi level at the valence-band top, the formation energy came out at 1.10 eV or less at a charge of 0. A bound isn't a run's energy, but that of the next charge with a weakly bound carrier added.", "With so narrow a gap in r²SCAN the bands are far from parabolic, so the band mass is rough, and so is a shallow level's depth. Only the nearest neighbours are listed, so longer bonds may be left out."]}, "run_times": {"this_property": ["Our DFT code, r²SCAN single point (8 atoms, 60 k-points): 9 s on 4 vCPUs (Intel Xeon 6975P-C).", "Our DFT code, HSE06 single point with band energies, 2 runs (8 atoms, 75 k-points): 86 s (bands at 5 k-points) and 2.2 min (bands at 3 k-points) on 16 vCPUs (AMD EPYC).", "Our DFT code, HSE06 single point (8 atoms, 75 k-points): 80 s on 16 vCPUs (AMD EPYC).", "Our DFT code, r²SCAN single point with band energies (8 atoms, 100 k-points, bands at 4 k-points): 17 s on 4 vCPUs (Intel Xeon 6975P-C).", "Our DFT code, r²SCAN DFPT permittivity and Born charges with their ground state (8 atoms, 45 k-points): 6.6 min on 4 vCPUs (AMD EPYC 9R45).", "Our DFT code, r²SCAN DFPT Γ-point phonons with their ground state (8 atoms, 45 k-points): 35 min on 4 vCPUs (AMD EPYC 9R45).", "pydefect, finite-size charge corrections, 17 runs: 2 to 4 s each on 4 vCPUs (Intel Xeon), summing to 44 s.", "Its runs, timed or not, include those on the perfect crystal, and any on an element, but not those behind its hull of competing phases."]}}